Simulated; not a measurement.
{"formula": "La2NbRh3As4", "space_group": "P-4m2", "property": "plasma frequency and Fermi velocity", "method": {"name": "r²SCAN", "program": "The DFT code and BoltzTraP2 26.3.1", "known_error": "In our tests on 28 metals, its plasma frequencies missed the measured ones by 13% in the median and were mostly too high, most of all in the magnets Fe and FeSn, at 1.7 and 2.6 times the measured."}, "notes": ["BoltzTraP2 interpolated the bands from 660 irreducible k-points. The sums over the Fermi surface are at 300 K, without spin–orbit coupling. The plasma frequency is Drude's, unscreened. All electrons are taken to have one mean free path λ, which isn't calculated. Correlations that make electrons heavier are left out.", "These are the figures of the magnetic order that is given, and can change much with that order.", "The remaining notes are on the crystal's structure and ground state.", "r²SCAN can give a metal moments that are too large, or that the real one lacks, and can choose the wrong order."], "caution": "The crystal's structure or ground state is in some doubt; see the notes after the results.", "structure": {"cell": {"a": 4.362, "c": 10.164}, "sites": [["La", "2g", 0, 0.5, 0.2688], ["Nb", "1a", 0, 0, 0], ["Rh", "1b", 0.5, 0.5, 0], ["Rh", "2g", 0, 0.5, 0.6121], ["As", "1c", 0.5, 0.5, 0.5], ["As", "1d", 0, 0, 0.5], ["As", "2g", 0, 0.5, 0.8614]], "relaxed_in": "r²SCAN", "starting_structure": "a calculated one from the Alexandria database"}, "values": {"plasma_frequency_eV": 2.84, "rms_fermi_velocity_1e5_m_per_s": 4.44, "resistivity_times_mean_free_path_1e-16_ohm_m2": 31.0, "lowest_plasma_frequency_eV": 1.16, "highest_plasma_frequency_eV": 3.38, "resistivity_times_mean_free_path_along_best_axis_1e-16_ohm_m2": 23.0, "resistivity_times_mean_free_path_along_worst_axis_1e-16_ohm_m2": 104, "spin_polarisation_of_current_percent": 3}, "ground_state": {"method": "r²SCAN", "program": "dft", "energy_above_hull_meV_per_atom": 89, "magnetic_order": "ferromagnetic", "kind_of_order_is_decided_in_this_method": false}, "notes_on_the_results": {"notes": ["The plasma frequency is 3.38 eV in the ab plane and 1.16 along c, with a root mean square of 2.84.", "The resistivity times λ is 23.0 × 10⁻¹⁶ Ω m² in the ab plane and 104 along c, with a harmonic mean of 31.0.", "The mean plasma frequency is 2.04 eV for the majority spin and 1.97 eV for the minority spin, which add in squares. In these sums the two spins have 0.19 and 0.11 states per eV and atom, with root-mean-square velocities of 4.04 and 5.02 × 10⁵ m/s. With one relaxation time, the current's spin polarisation is 3%, in favour of the majority spin.", "The remaining notes are on the crystal's structure and ground state.", "The magnetic order is undecided, since the lowest states are too close to rank with confidence."]}, "run_times": {"this_property": ["r²SCAN single point with band energies, 7 runs (10 atoms, 512 k-points, spin-polarised): from 24 s (bands at 50 k-points) to 89 s (bands at 660 k-points) on 16 vCPUs (AMD EPYC), summing to 7.2 min.", "BoltzTraP2, band interpolation and Boltzmann transport, 4 runs (10 atoms, 14 bands): from 5 s (50 irreducible k-points) to 8 s (660 irreducible k-points) on 4 vCPUs (AMD EPYC), summing to 23 s.", "Together these used 2.0 vCPU-hours."]}}